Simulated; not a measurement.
{"formula": "UP2O6F2", "space_group": "P-3m1", "property": "one free layer's structure and bands, and the energy to peel it off the crystal", "method": {"name": "r²SCAN+rVV10, with HSE06 for the gap that is marked so", "program": "dft", "known_error": "Layers with moments or a Hubbard U are all but untested against measurement, and in our tests of r²SCAN+rVV10 on others its exfoliation energies lay within the wide scatter of measurements for three crystals and 35% under the one measurement for a fourth, the gaps of 11 monolayers were on average a fifth narrower than tunnelling spectra give on a substrate (which itself narrows them), and the ionisation energies of three dichalcogenides were within 0.15 eV of the usual values on a substrate, so that with the narrow gaps their affinities came out 0.4 to 0.6 eV too large, while wide-gap BN's ionisation energy was 1.5 eV too small. Those tests were all without HSE06."}, "notes": ["The gap is called direct or indirect in the zone of the layer's magnetic cell.", "X lies along the layer's a, and Y along its b.", "The f electrons may fill other orbitals in each run in HSE06 or with spin–orbit coupling, which isn't checked, so those gaps are less sure.", "The layer's other figures leave out spin–orbit coupling.", "The free layer keeps the order of spins that it has within the crystal, and no other was tried.", "The crystal's spins or orbitals distort it. The bulk structure given here averages that out, but the layer keeps it, and its strain and contacts are counted from the distorted crystal.", "The shortest contact between the crystal's layers is O–F.", "The layer was relaxed with about 14 Å of vacuum between its images, keeping its symmetry, and wasn't tested for distortions or unstable vibrations. Its cell is converged to about 0.3% by its stress, with any steps made between relaxations in fixed cells.", "The space group and the ground state are the bulk crystal's, as are the sizes of the errors in the later notes, though their warnings about the method hold for the layer too.", "The remaining notes are on the crystal's structure and ground state.", "A partly filled 5f shell has several states in r²SCAN, and a calculation can end in one that is up to 0.1 eV per atom above the lowest, with another gap and another ranking of the magnetic orders.", "The ground state's moments on uranium are the spins alone, without the orbital moments that spin–orbit coupling brings. The real moments on uranium, and their order, may be quite different, or they may vanish.", "r²SCAN puts the filled 5f levels of uranium too high and the empty ones too low, so the real gap may be much wider than r²SCAN's, as it was by 1.5 to 2 eV in our tests of three dioxides.", "With spin–orbit coupling a gap in r²SCAN+rVV10 is usually too narrow, so it needn't be nearer the real one than the gap without.", "r²SCAN+rVV10 can choose the wrong magnetic order, or give one to a crystal that really has none."], "caution": "Some of these results are doubtful; see the notes after them.", "values": {"exfoliation_energy_meV_per_Å2": 18.9, "exfoliation_energy_meV_per_atom": 50, "layer_band_gap_eV": 1.15, "layer_gap_is_direct": true, "layer_valence_top_at": "X", "layer_conduction_bottom_at": "X", "layer_band_gap_hse06_eV": 3.37, "layer_band_gap_with_spin_orbit_eV": 1.05, "layer_ionisation_energy_eV": 5.57, "layer_electron_affinity_eV": 4.42, "layer_magnetic_order": "antiferromagnetic", "layer_thickness_between_outermost_nuclei_Å": 6.42, "layer_strain_when_freed_percent": {"least": -1.5, "greatest": -0.7}, "layer_spacing_in_the_crystal_Å": 5.16, "shortest_contact_between_layers_Å": 2.99}, "structure": {"free_layer": {"layer_group_in_its_standard_setting": "c2/m11", "cell": {"a": 5.666, "b": 10.07, "gamma": 90.0}, "columns": ["element", "x", "y", "height_Å", "moment_within_its_sphere_μB"], "atoms": [["U", 0.0, 0.0, 0.0, 1.68], ["U", 0.5, 0.5, 0.0, -1.68], ["P", 0.0, 0.6669, -1.669, 0.0], ["P", 0.5, 0.1669, -1.669, 0.0], ["P", 0.0, 0.3331, 1.669, 0.0], ["P", 0.5, 0.8331, 1.669, 0.0], ["O", 0.2218, 0.593, -1.256, 0.01], ["O", 0.2782, 0.093, -1.256, -0.01], ["O", 0.7218, 0.093, -1.256, -0.01], ["O", 0.7782, 0.593, -1.256, 0.01], ["O", 0.0, 0.8107, -1.25, 0.0], ["O", 0.5, 0.3107, -1.25, 0.0], ["O", 0.0, 0.1893, 1.25, 0.0], ["O", 0.5, 0.6893, 1.25, 0.0], ["O", 0.2218, 0.407, 1.256, 0.01], ["O", 0.2782, 0.907, 1.256, -0.01], ["O", 0.7218, 0.907, 1.256, -0.01], ["O", 0.7782, 0.407, 1.256, 0.01], ["F", 0.0, 0.6658, -3.211, 0.0], ["F", 0.5, 0.1658, -3.211, 0.0], ["F", 0.0, 0.3342, 3.211, 0.0], ["F", 0.5, 0.8342, 3.211, 0.0]], "relaxed_in": "r²SCAN+rVV10"}, "bulk_crystal": {"cell": {"a": 5.807, "c": 5.157}, "sites": [["U", "1a", 0, 0, 0], ["P", "2d", "1/3", "2/3", 0.3099], ["O", "6i", 0.1882, 0.8118, 0.2337], ["F", "2d", "1/3", "2/3", 0.6116]], "relaxed_in": "r²SCAN+rVV10", "starting_structure": "a calculated one, made by putting other elements into a structure from the Materials Project or the Crystallography Open Database and relaxing it with the learned potential PET-OMat"}}, "ground_state": {"method": "r²SCAN+rVV10", "program": "dft", "energy_above_hull_meV_per_atom": 0, "magnetic_order": "antiferromagnetic"}, "notes_on_the_results": {"notes": ["Those differ slightly, which adds to the error of any difference between the runs, and can by itself fail a check.", "Where the edges lie is less sure than the gap, since other valleys may come close.", "In HSE06, by the DFT code, at the same positions and without spin–orbit coupling, the layer's gap is 3.37 eV. The crystal's gap in HSE06 is 3.42 eV.", "In the DFT code's r²SCAN+rVV10, the layer's gap is 1.05 eV with spin–orbit coupling and 1.15 eV without. The run with the coupling was started with the spins along the layer's normal.", "The cell given is the layer's magnetic one, with 2 times the area of its chemical cell.", "The layer keeps about the crystal's gap, which suggests that its f electrons fill the same orbitals. If they don't, the exfoliation energy may be far off.", "The remaining notes are on the crystal's structure and ground state.", "The crystal's relaxation moved far from the starting structure.", "In its magnetic order, a distortion strains the crystal by up to 1.2% and shifts atoms by up to 0.04 Å, which is averaged out in the structure that is given."]}, "run_times": {"this_property": ["r²SCAN+rVV10 single point, 8 runs (22 atoms, spin-polarised): from 13 s to 33 s (both of those: 72 k-points) on 16 vCPUs, summing to 2.6 min.", "r²SCAN+rVV10 single point (22 atoms, 12 k-points, spin-polarised, cell with vacuum): 3.0 min on 16 vCPUs (AMD EPYC).", "r²SCAN+rVV10 relaxation in a fixed cell, 4 runs (22 atoms, 12 k-points, spin-polarised, cell with vacuum): from 25 s (8 steps) to 63 s (9 steps) on 16 vCPUs, summing to 2.9 min.", "r²SCAN+rVV10 single point with band energies, 5 runs (22 atoms, spin-polarised, cell with vacuum): from 17 s (6 k-points, bands at 10 k-points) to 1.8 min (12 k-points, bands at 34 k-points) on 16 vCPUs (AMD EPYC), summing to 3.4 min.", "HSE06 single point with band energies, 2 runs (22 atoms, 6 k-points, bands at 3 k-points, spin-polarised, cell with vacuum): 22 to 25 min each on 32 vCPUs (Intel Xeon).", "HSE06 single point with band energies, 2 runs (22 atoms, 24 k-points, bands at 2 k-points, spin-polarised): 6.0 to 7.8 min each on 16 vCPUs.", "PBEsol+U single point, 4 runs (22 atoms, spin-polarised): from 12 s (12 k-points) to 2.9 min (4 k-points, cell with vacuum) on 4 vCPUs, summing to 3.8 min.", "PBEsol+U single point (22 atoms, 12 k-points, spin-polarised): 33 s on 16 vCPUs (Intel Xeon).", "PBEsol+U search for the lowest filling of the orbitals, 2 runs (22 atoms, spin-polarised, light settings): 75 s (4 k-points, cell with vacuum) and 2.0 min (12 k-points) on 4 vCPUs (AMD EPYC).", "r²SCAN+rVV10+SOC single point with band energies, 2 runs (22 atoms, 6 k-points, cell with vacuum): 75 s (bands at 10 k-points) and 86 s (with a search for the band edges over many further k-points) on 16 vCPUs (Intel Xeon).", "Together these used 33 vCPU-hours."]}}